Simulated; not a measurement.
{"material": "amorphous La₀.₈Zr₀.₂O₁.₁₆N₀.₂₉ on 4H-SiC", "family": "amorphous insulators on GaN and silicon carbide", "design": {"channel": "4H-SiC", "host": "La", "guest": "Zr", "share": 0.2, "nitrogen": 0.2}, "what": "one periodic stack of partly crystallised La₀.₈Zr₀.₂O₁.₁₆N₀.₂₉ and 4H-SiC(0001), with two interfaces", "formula": "La28Zr7C120H24N12O50Si120", "method": "Quenched from the melt with the learned potential PET-MAD, and partly relaxed in r²SCAN with the channel's inner planes held. The barriers use this stack's line-up, HSE06 edges for the channel, and dielectric-dependent PBE0 edges for the vibrating glass. The channel is two mirrored halves, whose backs are capped with hydrogen and face each other across a gap.", "check_against_measurements": {"summary": "Barriers for holes were compared with 18 photoemission values from three groups, mostly of simple oxides on GaN. A change of insulator within one group's values was 0.63 eV off, against 1.03 eV for predicting no change, but among the metal oxides alone it was hardly better than predicting no change. Barriers for electrons failed the same check (1.6 eV off, no better than no change), and oxynitrides, the interface's own dipole and the other properties are unchecked.", "properties": {"barrier for holes": {"bar": "missed, with an error in a change of 0.63 eV, where 0.5 was allowed and predicting no change gives 1.03", "least_change_taken_as_resolved": "0.65 eV"}}, "failed": {"barrier for electrons": "an error in a change of 1.63 eV, against a bar of 0.50 and 1.60 for predicting no change"}}, "known_limit": "Against 12 measured cases on GaN and SiC, ten of this method's conduction edges were within about 0.8 eV, as often high as low. MgO's was about 3 eV too low, and that of an oxide of Al and Ti 1.5 eV too high. So a change in the barrier for electrons between insulators was no better than predicting none.", "caveats": ["By our own rule, a cell is partly crystallised if its cations' strongest Bragg peak is over half a perfect crystal's. Glassy ones have 0.15 to 0.4 of it, and some lie between.", "The hybrid's gaps of these glasses can miss those of real films by about 2 eV either way. Silica's is 9.9 eV against a measured 8.9 (Afanas'ev and Stesmans, 2000), and MgO's barriers on GaN are 2.3 eV for holes and 0.1 for electrons, against a measured 1.2 and 2.8 (Supardan and colleagues, 2019)."], "caution": "Some of these results are doubtful; see the notes after them.", "quench_ps": 13.8, "partly_crystallised": true, "strongest_bragg_peak_of_the_cations": 0.534, "barriers_ev": {"electrons": 0.136, "holes": 0.28}, "r2scan_gap_at_one_k_point_ev": 1.0, "largest_force_left_ev_angstrom": 0.056, "structure_from_learned_potential": {"lattice_angstrom": [[9.228, 5.328, 0.0], [-9.228, 5.328, 0.0], [0.0, 0.0, 46.168]], "sites_fractional": [["Si", 0.0043, 0.5076, 0.5924], ["Si", 0.1679, 0.8383, 0.5937], ["Si", 0.9913, 0.9922, 0.5932], ["Si", 0.1568, 0.3245, 0.5967], ["Si", 0.3334, 0.6691, 0.5952], ["Si", 0.3314, 0.1676, 0.5952], ["Si", 0.5005, 0.4995, 0.596], ["Si", 0.6623, 0.838, 0.5956], ["Si", 0.498, 0.004, 0.5945], ["Si", 0.6737, 0.3355, 0.5938], ["Si", 0.838, 0.6662, 0.5936], ["Si", 0.8309, 0.1658, 0.5896], ["C", 0.1702, 0.6716, 0.5798], ["C", 0.3331, 0.0038, 0.5802], ["C", 0.1623, 0.163, 0.5809], ["C", 0.3303, 0.497, 0.5824], ["C", 0.4977, 0.8355, 0.5806], ["C", 0.502, 0.334, 0.5816], ["C", 0.6675, 0.6693, 0.5821], ["C", 0.8294, 0.9985, 0.5793], ["C", 0.6645, 0.1667, 0.5791], ["C", 0.8353, 0.501, 0.579], ["C", 0.9998, 0.8322, 0.5791], ["C", 0.9992, 0.3362, 0.58], ["Si", 0.1678, 0.6679, 0.5391], ["Si", 0.3331, 0.0007, 0.5394], ["Si", 0.1663, 0.1662, 0.5398], ["Si", 0.3327, 0.4992, 0.5404], ["Si", 0.4993, 0.8334, 0.5396], ["Si", 0.5001, 0.3335, 0.5399], ["Si", 0.6664, 0.6671, 0.5401], ["Si", 0.8323, 0.9993, 0.5386], ["Si", 0.666, 0.1664, 0.5386], ["Si", 0.8335, 0.5002, 0.5387], ["Si", 0.0002, 0.8331, 0.5388], ["Si", 0.0003, 0.3339, 0.539], ["C", 0.1667, 0.5, 0.5255], ["C", 0.3333, 0.8333, 0.5255], ["C", 0.1667, 1.0, 0.5255], ["C", 0.3333, 0.3333, 0.5255], ["C", 0.5, 0.6667, 0.5255], ["C", 0.5, 0.1667, 0.5255], ["C", 0.6667, 0.5, 0.5255], ["C", 0.8333, 0.8333, 0.5255], ["C", 0.6667, 1.0, 0.5255], ["C", 0.8333, 0.3333, 0.5255], ["C", 0.0, 0.6667, 0.5255], ["C", 0.0, 0.1667, 0.5255], ["Si", 0.1667, 0.5, 0.4845], ["Si", 0.3333, 0.8333, 0.4845], ["Si", 0.1667, 1.0, 0.4845], ["Si", 0.3333, 0.3333, 0.4845], ["Si", 0.5, 0.6667, 0.4845], ["Si", 0.5, 0.1667, 0.4845], ["Si", 0.6667, 0.5, 0.4845], ["Si", 0.8333, 0.8333, 0.4845], ["Si", 0.6667, 1.0, 0.4845], ["Si", 0.8333, 0.3333, 0.4845], ["Si", 0.0, 0.6667, 0.4845], ["Si", 0.0, 0.1667, 0.4845], ["C", 0.1667, 0.6667, 0.4708], ["C", 0.3333, 0.0, 0.4708], ["C", 0.1667, 0.1667, 0.4708], ["C", 0.3333, 0.5, 0.4708], ["C", 0.5, 0.8333, 0.4708], ["C", 0.5, 0.3333, 0.4708], ["C", 0.6667, 0.6667, 0.4708], ["C", 0.8333, 0.0, 0.4708], ["C", 0.6667, 0.1667, 0.4708], ["C", 0.8333, 0.5, 0.4708], ["C", 0.0, 0.8333, 0.4708], ["C", 0.0, 0.3333, 0.4708], ["Si", 0.1667, 0.6667, 0.43], ["Si", 0.3333, 0.0, 0.43], ["Si", 0.1667, 0.1667, 0.43], ["Si", 0.3333, 0.5, 0.43], ["Si", 0.5, 0.8333, 0.43], ["Si", 0.5, 0.3333, 0.43], ["Si", 0.6667, 0.6667, 0.43], ["Si", 0.8333, 0.0, 0.43], ["Si", 0.6667, 0.1667, 0.43], ["Si", 0.8333, 0.5, 0.43], ["Si", 0.0, 0.8333, 0.43], ["Si", 0.0, 0.3333, 0.43], ["C", 1.0, 0.5, 0.4164], ["C", 0.1667, 0.8333, 0.4164], ["C", 0.0, 0.0, 0.4164], ["C", 0.1667, 0.3333, 0.4164], ["C", 0.3333, 0.6667, 0.4164], ["C", 0.3333, 0.1667, 0.4164], ["C", 0.5, 0.5, 0.4164], ["C", 0.6667, 0.8333, 0.4164], ["C", 0.5, 1.0, 0.4164], ["C", 0.6667, 0.3333, 0.4164], ["C", 0.8333, 0.6667, 0.4164], ["C", 0.8333, 0.1667, 0.4164], ["Si", 1.0, 0.5, 0.3754], ["Si", 0.1667, 0.8333, 0.3754], ["Si", 0.0, 0.0, 0.3754], ["Si", 0.1667, 0.3333, 0.3754], ["Si", 0.3333, 0.6667, 0.3754], ["Si", 0.3333, 0.1667, 0.3754], ["Si", 0.5, 0.5, 0.3754], ["Si", 0.6667, 0.8333, 0.3754], ["Si", 0.5, 1.0, 0.3754], ["Si", 0.6667, 0.3333, 0.3754], ["Si", 0.8333, 0.6667, 0.3754], ["Si", 0.8333, 0.1667, 0.3754], ["C", 0.1667, 0.6667, 0.3618], ["C", 0.3333, 0.0, 0.3618], ["C", 0.1667, 0.1667, 0.3618], ["C", 0.3333, 0.5, 0.3618], ["C", 0.5, 0.8333, 0.3618], ["C", 0.5, 0.3333, 0.3618], ["C", 0.6667, 0.6667, 0.3618], ["C", 0.8333, 0.0, 0.3618], ["C", 0.6667, 0.1667, 0.3618], ["C", 0.8333, 0.5, 0.3618], ["C", 0.0, 0.8333, 0.3618], ["C", 0.0, 0.3333, 0.3618], ["H", 0.1667, 0.6667, 0.3386], ["H", 0.3333, 0.0, 0.3386], ["H", 0.1667, 0.1667, 0.3386], ["H", 0.3333, 0.5, 0.3386], ["H", 0.5, 0.8333, 0.3386], ["H", 0.5, 0.3333, 0.3386], ["H", 0.6667, 0.6667, 0.3386], ["H", 0.8333, 0.0, 0.3386], ["H", 0.6667, 0.1667, 0.3386], ["H", 0.8333, 0.5, 0.3386], ["H", 0.0, 0.8333, 0.3386], ["H", 0.0, 0.3333, 0.3386], ["Si", 0.0082, 0.5013, 0.0008], ["Si", 0.1655, 0.8336, 0.9993], ["Si", 0.9967, 0.9958, 0.9971], ["Si", 0.1679, 0.3351, 0.9996], ["Si", 0.3361, 0.6682, 0.0047], ["Si", 0.3301, 0.1674, 0.9998], ["Si", 0.5033, 0.499, 0.0036], ["Si", 0.6666, 0.8245, 0.0005], ["Si", 0.4986, 0.9936, 0.9954], ["Si", 0.6644, 0.3288, 0.9994], ["Si", 0.8361, 0.6601, 0.9973], ["Si", 0.8332, 0.168, 0.9967], ["C", 0.1694, 0.6695, 0.0149], ["C", 0.3346, 0.0, 0.0122], ["C", 0.1633, 0.1653, 0.0132], ["C", 0.3355, 0.5, 0.0145], ["C", 0.5035, 0.8338, 0.0139], ["C", 0.4995, 0.3305, 0.0143], ["C", 0.6718, 0.6629, 0.0145], ["C", 0.8315, 0.999, 0.012], ["C", 0.6644, 0.162, 0.012], ["C", 0.8352, 0.4954, 0.013], ["C", 0.9983, 0.8305, 0.013], ["C", 0.0002, 0.3313, 0.0135], ["Si", 0.1671, 0.6675, 0.0553], ["Si", 0.3339, 0.0002, 0.0535], ["Si", 0.1652, 0.1656, 0.0539], ["Si", 0.3338, 0.5, 0.0554], ["Si", 0.5008, 0.8344, 0.0547], ["Si", 0.5001, 0.3328, 0.0549], ["Si", 0.6683, 0.6661, 0.0549], ["Si", 0.8334, 0.0005, 0.0534], ["Si", 0.6662, 0.1653, 0.0533], ["Si", 0.8337, 0.4993, 0.0539], ["Si", 0.9995, 0.833, 0.0537], ["Si", 0.999, 0.3319, 0.0541], ["C", 0.1667, 0.5, 0.0681], ["C", 0.3333, 0.8333, 0.0681], ["C", 0.1667, 1.0, 0.0681], ["C", 0.3333, 0.3333, 0.0681], ["C", 0.5, 0.6667, 0.0681], ["C", 0.5, 0.1667, 0.0681], ["C", 0.6667, 0.5, 0.0681], ["C", 0.8333, 0.8333, 0.0681], ["C", 0.6667, 1.0, 0.0681], ["C", 0.8333, 0.3333, 0.0681], ["C", 0.0, 0.6667, 0.0681], ["C", 0.0, 0.1667, 0.0681], ["Si", 0.1667, 0.5, 0.1091], ["Si", 0.3333, 0.8333, 0.1091], ["Si", 0.1667, 1.0, 0.1091], ["Si", 0.3333, 0.3333, 0.1091], ["Si", 0.5, 0.6667, 0.1091], ["Si", 0.5, 0.1667, 0.1091], ["Si", 0.6667, 0.5, 0.1091], ["Si", 0.8333, 0.8333, 0.1091], ["Si", 0.6667, 1.0, 0.1091], ["Si", 0.8333, 0.3333, 0.1091], ["Si", 0.0, 0.6667, 0.1091], ["Si", 0.0, 0.1667, 0.1091], ["C", 0.1667, 0.6667, 0.1227], ["C", 0.3333, 0.0, 0.1227], ["C", 0.1667, 0.1667, 0.1227], ["C", 0.3333, 0.5, 0.1227], ["C", 0.5, 0.8333, 0.1227], ["C", 0.5, 0.3333, 0.1227], ["C", 0.6667, 0.6667, 0.1227], ["C", 0.8333, 0.0, 0.1227], ["C", 0.6667, 0.1667, 0.1227], ["C", 0.8333, 0.5, 0.1227], ["C", 0.0, 0.8333, 0.1227], ["C", 0.0, 0.3333, 0.1227], ["Si", 0.1667, 0.6667, 0.1636], ["Si", 0.3333, 0.0, 0.1636], ["Si", 0.1667, 0.1667, 0.1636], ["Si", 0.3333, 0.5, 0.1636], ["Si", 0.5, 0.8333, 0.1636], ["Si", 0.5, 0.3333, 0.1636], ["Si", 0.6667, 0.6667, 0.1636], ["Si", 0.8333, 0.0, 0.1636], ["Si", 0.6667, 0.1667, 0.1636], ["Si", 0.8333, 0.5, 0.1636], ["Si", 0.0, 0.8333, 0.1636], ["Si", 0.0, 0.3333, 0.1636], ["C", 1.0, 0.5, 0.1771], ["C", 0.1667, 0.8333, 0.1771], ["C", 0.0, 0.0, 0.1771], ["C", 0.1667, 0.3333, 0.1771], ["C", 0.3333, 0.6667, 0.1771], ["C", 0.3333, 0.1667, 0.1771], ["C", 0.5, 0.5, 0.1771], ["C", 0.6667, 0.8333, 0.1771], ["C", 0.5, 1.0, 0.1771], ["C", 0.6667, 0.3333, 0.1771], ["C", 0.8333, 0.6667, 0.1771], ["C", 0.8333, 0.1667, 0.1771], ["Si", 1.0, 0.5, 0.2181], ["Si", 0.1667, 0.8333, 0.2181], ["Si", 0.0, 0.0, 0.2181], ["Si", 0.1667, 0.3333, 0.2181], ["Si", 0.3333, 0.6667, 0.2181], ["Si", 0.3333, 0.1667, 0.2181], ["Si", 0.5, 0.5, 0.2181], ["Si", 0.6667, 0.8333, 0.2181], ["Si", 0.5, 1.0, 0.2181], ["Si", 0.6667, 0.3333, 0.2181], ["Si", 0.8333, 0.6667, 0.2181], ["Si", 0.8333, 0.1667, 0.2181], ["C", 0.1667, 0.6667, 0.2318], ["C", 0.3333, 0.0, 0.2318], ["C", 0.1667, 0.1667, 0.2318], ["C", 0.3333, 0.5, 0.2318], ["C", 0.5, 0.8333, 0.2318], ["C", 0.5, 0.3333, 0.2318], ["C", 0.6667, 0.6667, 0.2318], ["C", 0.8333, 0.0, 0.2318], ["C", 0.6667, 0.1667, 0.2318], ["C", 0.8333, 0.5, 0.2318], ["C", 0.0, 0.8333, 0.2318], ["C", 0.0, 0.3333, 0.2318], ["H", 0.1667, 0.6667, 0.255], ["H", 0.3333, 0.0, 0.255], ["H", 0.1667, 0.1667, 0.255], ["H", 0.3333, 0.5, 0.255], ["H", 0.5, 0.8333, 0.255], ["H", 0.5, 0.3333, 0.255], ["H", 0.6667, 0.6667, 0.255], ["H", 0.8333, 0.0, 0.255], ["H", 0.6667, 0.1667, 0.255], ["H", 0.8333, 0.5, 0.255], ["H", 0.0, 0.8333, 0.255], ["H", 0.0, 0.3333, 0.255], ["La", 0.2484, 0.9375, 0.7204], ["La", 0.5342, 0.2645, 0.6655], ["O", 0.5888, 0.415, 0.8343], ["O", 0.2037, 0.9979, 0.9172], ["O", 0.6555, 0.8492, 0.6308], ["Zr", 0.5011, 0.6889, 0.7335], ["N", 0.306, 0.5361, 0.7481], ["O", 0.0337, 0.6653, 0.9098], ["O", 0.9499, 0.0625, 0.7343], ["Zr", 0.987, 0.8224, 0.9363], ["La", 0.2601, 0.6924, 0.9367], ["La", 0.0868, 0.8, 0.7997], ["O", 0.1111, 0.4618, 0.8994], ["N", 0.0897, 0.3429, 0.6995], ["O", 0.7188, 0.1034, 0.7683], ["La", 0.4828, 0.8784, 0.668], ["O", 0.2751, 0.7244, 0.8632], ["La", 0.1193, 0.0994, 0.6602], ["O", 0.158, 0.8196, 0.9643], ["O", 0.6785, 0.1526, 0.6834], ["O", 0.4771, 0.0991, 0.8767], ["O", 0.337, 0.6756, 0.6308], ["O", 0.0259, 0.7683, 0.853], ["La", 0.4373, 0.2037, 0.8003], ["N", 0.4733, 0.7075, 0.9151], ["La", 0.1622, 0.2003, 0.9312], ["O", 0.0451, 0.0719, 0.8794], ["O", 0.8817, 0.4148, 0.7482], ["O", 0.6235, 0.1678, 0.8247], ["O", 0.1637, 0.8415, 0.6289], ["O", 0.6515, 0.3261, 0.9643], ["La", 0.875, 0.3238, 0.8002], ["N", 0.9926, 0.9875, 0.9605], ["La", 0.8431, 0.9687, 0.7774], ["N", 0.5097, 0.688, 0.6886], ["La", 0.2162, 0.9962, 0.8687], ["O", 0.2155, 0.7587, 0.6844], ["O", 0.9383, 0.5047, 0.685], ["O", 0.2914, 0.1578, 0.6982], ["Zr", 0.1414, 0.2272, 0.8135], ["O", 0.3827, 0.3753, 0.9089], ["La", 0.8337, 0.2016, 0.7231], ["O", 0.8335, 0.1798, 0.9614], ["O", 0.6547, 0.6277, 0.7496], ["Zr", 0.0566, 0.6031, 0.8691], ["O", 0.8112, 0.7824, 0.9086], ["La", 0.6787, 0.9451, 0.9307], ["O", 0.6492, 0.788, 0.9664], ["La", 0.9614, 0.2401, 0.8712], ["O", 0.3275, 0.1716, 0.6309], ["O", 0.8474, 0.7828, 0.8066], ["N", 0.8701, 0.3997, 0.8581], ["O", 0.5055, 0.499, 0.6318], ["La", 0.1971, 0.2746, 0.7361], ["La", 0.464, 0.1477, 0.9304], ["La", 0.6102, 0.6009, 0.8014], ["O", 0.9481, 0.7789, 0.685], ["O", 0.0683, 0.7572, 0.7479], ["O", 0.1863, 0.3612, 0.9654], ["N", 0.4917, 0.9715, 0.9587], ["Zr", 0.6508, 0.3119, 0.8618], ["La", 0.8156, 0.5821, 0.7238], ["O", 0.063, 0.5717, 0.806], ["O", 0.3964, 0.0681, 0.7594], ["O", 0.6413, 0.4779, 0.689], ["O", 0.8553, 0.6585, 0.6286], ["La", 0.7103, 0.7016, 0.6606], ["O", 0.9116, 0.0975, 0.824], ["La", 0.1289, 0.5699, 0.7233], ["La", 0.5946, 0.5776, 0.9337], ["N", 0.2044, 0.0659, 0.8179], ["La", 0.282, 0.5862, 0.8011], ["N", 0.1261, 0.3019, 0.6332], ["O", 0.0407, 0.5178, 0.9664], ["O", 0.0146, 0.5207, 0.6279], ["O", 0.3584, 0.848, 0.8026], ["La", 0.517, 0.9218, 0.8494], ["La", 0.3565, 0.5337, 0.8771], ["O", 0.3458, 0.3597, 0.793], ["O", 0.5398, 0.7036, 0.8391], ["La", 0.8608, 0.4307, 0.9337], ["Zr", 0.5003, 0.9476, 0.7682], ["O", 0.3327, 0.1877, 0.9651], ["N", 0.166, 0.3882, 0.8396], ["O", 0.656, 0.3699, 0.9042], ["O", 0.731, 0.0056, 0.8783], ["N", 0.8332, 0.6452, 0.9605], ["N", 0.4336, 0.8538, 0.7297], ["La", 0.8386, 0.8641, 0.8604], ["La", 0.3127, 0.4925, 0.6612], ["O", 0.5783, 0.8023, 0.7768], ["O", 0.9596, 0.9628, 0.6276], ["O", 0.6989, 0.3353, 0.6287], ["O", 0.0487, 0.2679, 0.7782], ["Zr", 0.0321, 0.6873, 0.6583], ["La", 0.9032, 0.3076, 0.6537], ["O", 0.5011, 0.021, 0.6292]]}, "structure_after_r2scan": {"lattice_angstrom": [[9.228, 5.328, 0.0], [-9.228, 5.328, 0.0], [0.0, 0.0, 46.168]], "sites_fractional": [["Si", 0.0038, 0.511, 0.5926], ["Si", 0.1684, 0.8392, 0.5932], ["Si", 0.9939, 0.9938, 0.5931], ["Si", 0.1579, 0.3259, 0.5968], ["Si", 0.3333, 0.6698, 0.5952], ["Si", 0.3321, 0.1685, 0.5953], ["Si", 0.5015, 0.5005, 0.5959], ["Si", 0.6611, 0.8376, 0.5953], ["Si", 0.4972, 0.0034, 0.5943], ["Si", 0.6744, 0.3375, 0.5938], ["Si", 0.8377, 0.6681, 0.5934], ["Si", 0.8319, 0.167, 0.5847], ["C", 0.1704, 0.6722, 0.5797], ["C", 0.3337, 0.0048, 0.58], ["C", 0.1632, 0.1646, 0.581], ["C", 0.3307, 0.498, 0.5825], ["C", 0.4975, 0.8359, 0.5804], ["C", 0.5026, 0.3347, 0.5816], ["C", 0.6675, 0.6703, 0.5819], ["C", 0.8303, 0.9992, 0.5794], ["C", 0.6652, 0.1674, 0.5792], ["C", 0.8351, 0.5027, 0.579], ["C", 0.0, 0.8334, 0.5789], ["C", 0.9992, 0.3377, 0.5804], ["Si", 0.1677, 0.6683, 0.5392], ["Si", 0.3329, 0.0006, 0.5394], ["Si", 0.1669, 0.1663, 0.5399], ["Si", 0.333, 0.4991, 0.5405], ["Si", 0.4987, 0.833, 0.5396], ["Si", 0.5003, 0.3338, 0.54], ["Si", 0.6662, 0.667, 0.5401], ["Si", 0.8324, 0.9987, 0.5381], ["Si", 0.6654, 0.1664, 0.5381], ["Si", 0.8335, 0.501, 0.5388], ["Si", 0.0005, 0.8333, 0.5389], ["Si", 0.0007, 0.3348, 0.5384], ["C", 0.1667, 0.5, 0.5255], ["C", 0.3333, 0.8333, 0.5255], ["C", 0.1667, 1.0, 0.5255], ["C", 0.3333, 0.3333, 0.5255], ["C", 0.5, 0.6667, 0.5255], ["C", 0.5, 0.1667, 0.5255], ["C", 0.6667, 0.5, 0.5255], ["C", 0.8333, 0.8333, 0.5255], ["C", 0.6667, 1.0, 0.5255], ["C", 0.8333, 0.3333, 0.5255], ["C", 0.0, 0.6667, 0.5255], ["C", 0.0, 0.1667, 0.5255], ["Si", 0.1667, 0.5, 0.4845], ["Si", 0.3333, 0.8333, 0.4845], ["Si", 0.1667, 1.0, 0.4845], ["Si", 0.3333, 0.3333, 0.4845], ["Si", 0.5, 0.6667, 0.4845], ["Si", 0.5, 0.1667, 0.4845], ["Si", 0.6667, 0.5, 0.4845], ["Si", 0.8333, 0.8333, 0.4845], ["Si", 0.6667, 1.0, 0.4845], ["Si", 0.8333, 0.3333, 0.4845], ["Si", 0.0, 0.6667, 0.4845], ["Si", 0.0, 0.1667, 0.4845], ["C", 0.1667, 0.6667, 0.4708], ["C", 0.3333, 0.0, 0.4708], ["C", 0.1667, 0.1667, 0.4708], ["C", 0.3333, 0.5, 0.4708], ["C", 0.5, 0.8333, 0.4708], ["C", 0.5, 0.3333, 0.4708], ["C", 0.6667, 0.6667, 0.4708], ["C", 0.8333, 0.0, 0.4708], ["C", 0.6667, 0.1667, 0.4708], ["C", 0.8333, 0.5, 0.4708], ["C", 0.0, 0.8333, 0.4708], ["C", 0.0, 0.3333, 0.4708], ["Si", 0.1667, 0.6667, 0.43], ["Si", 0.3333, 0.0, 0.43], ["Si", 0.1667, 0.1667, 0.43], ["Si", 0.3333, 0.5, 0.43], ["Si", 0.5, 0.8333, 0.43], ["Si", 0.5, 0.3333, 0.43], ["Si", 0.6667, 0.6667, 0.43], ["Si", 0.8333, 0.0, 0.43], ["Si", 0.6667, 0.1667, 0.43], ["Si", 0.8333, 0.5, 0.43], ["Si", 0.0, 0.8333, 0.43], ["Si", 0.0, 0.3333, 0.43], ["C", 1.0, 0.5, 0.4164], ["C", 0.1667, 0.8333, 0.4164], ["C", 0.0, 0.0, 0.4164], ["C", 0.1667, 0.3333, 0.4164], ["C", 0.3333, 0.6667, 0.4164], ["C", 0.3333, 0.1667, 0.4164], ["C", 0.5, 0.5, 0.4164], ["C", 0.6667, 0.8333, 0.4164], ["C", 0.5, 1.0, 0.4164], ["C", 0.6667, 0.3333, 0.4164], ["C", 0.8333, 0.6667, 0.4164], ["C", 0.8333, 0.1667, 0.4164], ["Si", 1.0, 0.5, 0.3754], ["Si", 0.1667, 0.8333, 0.3754], ["Si", 0.0, 0.0, 0.3754], ["Si", 0.1667, 0.3333, 0.3754], ["Si", 0.3333, 0.6667, 0.3754], ["Si", 0.3333, 0.1667, 0.3754], ["Si", 0.5, 0.5, 0.3754], ["Si", 0.6667, 0.8333, 0.3754], ["Si", 0.5, 1.0, 0.3754], ["Si", 0.6667, 0.3333, 0.3754], ["Si", 0.8333, 0.6667, 0.3754], ["Si", 0.8333, 0.1667, 0.3754], ["C", 0.1667, 0.6667, 0.3618], ["C", 0.3333, 0.0, 0.3618], ["C", 0.1667, 0.1667, 0.3618], ["C", 0.3333, 0.5, 0.3618], ["C", 0.5, 0.8333, 0.3618], ["C", 0.5, 0.3333, 0.3618], ["C", 0.6667, 0.6667, 0.3618], ["C", 0.8333, 0.0, 0.3618], ["C", 0.6667, 0.1667, 0.3618], ["C", 0.8333, 0.5, 0.3618], ["C", 0.0, 0.8333, 0.3618], ["C", 0.0, 0.3333, 0.3618], ["H", 0.1667, 0.6667, 0.3386], ["H", 0.3333, 0.0, 0.3386], ["H", 0.1667, 0.1667, 0.3386], ["H", 0.3333, 0.5, 0.3386], ["H", 0.5, 0.8333, 0.3386], ["H", 0.5, 0.3333, 0.3386], ["H", 0.6667, 0.6667, 0.3386], ["H", 0.8333, 0.0, 0.3386], ["H", 0.6667, 0.1667, 0.3386], ["H", 0.8333, 0.5, 0.3386], ["H", 0.0, 0.8333, 0.3386], ["H", 0.0, 0.3333, 0.3386], ["Si", 0.0082, 0.5001, 0.9997], ["Si", 0.1644, 0.8343, 0.9989], ["Si", 0.9953, 0.9957, 0.9969], ["Si", 0.1659, 0.3328, 0.9996], ["Si", 0.3355, 0.6689, 0.0085], ["Si", 0.3286, 0.1663, 0.9998], ["Si", 0.5024, 0.4984, 0.0091], ["Si", 0.6645, 0.8239, 0.0001], ["Si", 0.4976, 0.9958, 0.9946], ["Si", 0.6675, 0.3306, 0.9991], ["Si", 0.8368, 0.6598, 0.997], ["Si", 0.8323, 0.1673, 0.9963], ["C", 0.169, 0.6691, 0.0144], ["C", 0.3337, 0.9999, 0.0119], ["C", 0.1629, 0.1647, 0.0132], ["C", 0.3343, 0.4998, 0.0147], ["C", 0.5025, 0.8342, 0.0134], ["C", 0.4998, 0.3305, 0.0141], ["C", 0.6712, 0.6628, 0.0144], ["C", 0.8296, 0.9975, 0.0117], ["C", 0.6641, 0.1626, 0.0117], ["C", 0.8366, 0.4964, 0.0127], ["C", 0.9975, 0.8305, 0.0129], ["C", 0.9998, 0.3309, 0.0131], ["Si", 0.1664, 0.6677, 0.0554], ["Si", 0.3333, 0.0002, 0.0532], ["Si", 0.1642, 0.1646, 0.0538], ["Si", 0.3326, 0.4993, 0.0565], ["Si", 0.5011, 0.8355, 0.0549], ["Si", 0.5004, 0.3321, 0.0554], ["Si", 0.6692, 0.6667, 0.0554], ["Si", 0.8331, 0.0004, 0.0531], ["Si", 0.6663, 0.1657, 0.053], ["Si", 0.8343, 0.499, 0.0537], ["Si", 0.9996, 0.8332, 0.0535], ["Si", 0.9981, 0.3311, 0.0538], ["C", 0.1667, 0.5, 0.0681], ["C", 0.3333, 0.8333, 0.0681], ["C", 0.1667, 1.0, 0.0681], ["C", 0.3333, 0.3333, 0.0681], ["C", 0.5, 0.6667, 0.0681], ["C", 0.5, 0.1667, 0.0681], ["C", 0.6667, 0.5, 0.0681], ["C", 0.8333, 0.8333, 0.0681], ["C", 0.6667, 1.0, 0.0681], ["C", 0.8333, 0.3333, 0.0681], ["C", 0.0, 0.6667, 0.0681], ["C", 0.0, 0.1667, 0.0681], ["Si", 0.1667, 0.5, 0.1091], ["Si", 0.3333, 0.8333, 0.1091], ["Si", 0.1667, 1.0, 0.1091], ["Si", 0.3333, 0.3333, 0.1091], ["Si", 0.5, 0.6667, 0.1091], ["Si", 0.5, 0.1667, 0.1091], ["Si", 0.6667, 0.5, 0.1091], ["Si", 0.8333, 0.8333, 0.1091], ["Si", 0.6667, 1.0, 0.1091], ["Si", 0.8333, 0.3333, 0.1091], ["Si", 0.0, 0.6667, 0.1091], ["Si", 0.0, 0.1667, 0.1091], ["C", 0.1667, 0.6667, 0.1227], ["C", 0.3333, 0.0, 0.1227], ["C", 0.1667, 0.1667, 0.1227], ["C", 0.3333, 0.5, 0.1227], ["C", 0.5, 0.8333, 0.1227], ["C", 0.5, 0.3333, 0.1227], ["C", 0.6667, 0.6667, 0.1227], ["C", 0.8333, 0.0, 0.1227], ["C", 0.6667, 0.1667, 0.1227], ["C", 0.8333, 0.5, 0.1227], ["C", 0.0, 0.8333, 0.1227], ["C", 0.0, 0.3333, 0.1227], ["Si", 0.1667, 0.6667, 0.1636], ["Si", 0.3333, 0.0, 0.1636], ["Si", 0.1667, 0.1667, 0.1636], ["Si", 0.3333, 0.5, 0.1636], ["Si", 0.5, 0.8333, 0.1636], ["Si", 0.5, 0.3333, 0.1636], ["Si", 0.6667, 0.6667, 0.1636], ["Si", 0.8333, 0.0, 0.1636], ["Si", 0.6667, 0.1667, 0.1636], ["Si", 0.8333, 0.5, 0.1636], ["Si", 0.0, 0.8333, 0.1636], ["Si", 0.0, 0.3333, 0.1636], ["C", 1.0, 0.5, 0.1771], ["C", 0.1667, 0.8333, 0.1771], ["C", 0.0, 0.0, 0.1771], ["C", 0.1667, 0.3333, 0.1771], ["C", 0.3333, 0.6667, 0.1771], ["C", 0.3333, 0.1667, 0.1771], ["C", 0.5, 0.5, 0.1771], ["C", 0.6667, 0.8333, 0.1771], ["C", 0.5, 1.0, 0.1771], ["C", 0.6667, 0.3333, 0.1771], ["C", 0.8333, 0.6667, 0.1771], ["C", 0.8333, 0.1667, 0.1771], ["Si", 1.0, 0.5, 0.2181], ["Si", 0.1667, 0.8333, 0.2181], ["Si", 0.0, 0.0, 0.2181], ["Si", 0.1667, 0.3333, 0.2181], ["Si", 0.3333, 0.6667, 0.2181], ["Si", 0.3333, 0.1667, 0.2181], ["Si", 0.5, 0.5, 0.2181], ["Si", 0.6667, 0.8333, 0.2181], ["Si", 0.5, 1.0, 0.2181], ["Si", 0.6667, 0.3333, 0.2181], ["Si", 0.8333, 0.6667, 0.2181], ["Si", 0.8333, 0.1667, 0.2181], ["C", 0.1667, 0.6667, 0.2318], ["C", 0.3333, 0.0, 0.2318], ["C", 0.1667, 0.1667, 0.2318], ["C", 0.3333, 0.5, 0.2318], ["C", 0.5, 0.8333, 0.2318], ["C", 0.5, 0.3333, 0.2318], ["C", 0.6667, 0.6667, 0.2318], ["C", 0.8333, 0.0, 0.2318], ["C", 0.6667, 0.1667, 0.2318], ["C", 0.8333, 0.5, 0.2318], ["C", 0.0, 0.8333, 0.2318], ["C", 0.0, 0.3333, 0.2318], ["H", 0.1667, 0.6667, 0.255], ["H", 0.3333, 0.0, 0.255], ["H", 0.1667, 0.1667, 0.255], ["H", 0.3333, 0.5, 0.255], ["H", 0.5, 0.8333, 0.255], ["H", 0.5, 0.3333, 0.255], ["H", 0.6667, 0.6667, 0.255], ["H", 0.8333, 0.0, 0.255], ["H", 0.6667, 0.1667, 0.255], ["H", 0.8333, 0.5, 0.255], ["H", 0.0, 0.8333, 0.255], ["H", 0.0, 0.3333, 0.255], ["La", 0.245, 0.9481, 0.7205], ["La", 0.537, 0.2722, 0.6653], ["O", 0.5836, 0.4241, 0.834], ["O", 0.2087, 0.995, 0.918], ["O", 0.6559, 0.851, 0.6303], ["Zr", 0.5004, 0.7008, 0.7336], ["N", 0.3065, 0.5449, 0.7475], ["O", 0.02, 0.672, 0.9081], ["O", 0.9442, 0.0683, 0.7344], ["Zr", 0.9816, 0.8224, 0.9363], ["La", 0.2626, 0.7258, 0.9291], ["La", 0.079, 0.8127, 0.8003], ["O", 0.1102, 0.4789, 0.8975], ["N", 0.0868, 0.3491, 0.699], ["O", 0.7142, 0.1135, 0.7689], ["La", 0.4796, 0.883, 0.6678], ["O", 0.2718, 0.7671, 0.8698], ["La", 0.1174, 0.1046, 0.6606], ["O", 0.1517, 0.8176, 0.9642], ["O", 0.6824, 0.1626, 0.6834], ["O", 0.4781, 0.112, 0.8769], ["O", 0.3366, 0.6761, 0.6307], ["O", 0.014, 0.7776, 0.8532], ["La", 0.4284, 0.2058, 0.8013], ["N", 0.4729, 0.7129, 0.9131], ["La", 0.1611, 0.1998, 0.9318], ["O", 0.0437, 0.0802, 0.8815], ["O", 0.883, 0.4301, 0.7501], ["O", 0.621, 0.1791, 0.8248], ["O", 0.1659, 0.8448, 0.6283], ["O", 0.6544, 0.332, 0.9641], ["La", 0.8707, 0.3334, 0.8018], ["N", 0.9903, 0.9899, 0.9602], ["La", 0.8366, 0.977, 0.7777], ["N", 0.5069, 0.6925, 0.6887], ["La", 0.2166, 0.9975, 0.8696], ["O", 0.2168, 0.7709, 0.684], ["O", 0.9427, 0.5159, 0.6851], ["O", 0.2946, 0.1704, 0.6973], ["Zr", 0.1353, 0.2357, 0.8133], ["O", 0.3801, 0.3738, 0.9082], ["La", 0.8324, 0.213, 0.7245], ["O", 0.8335, 0.1773, 0.9609], ["O", 0.6574, 0.6435, 0.7496], ["Zr", 0.0493, 0.6117, 0.8655], ["O", 0.8064, 0.7866, 0.9088], ["La", 0.684, 0.9449, 0.9308], ["O", 0.6385, 0.778, 0.9664], ["La", 0.9576, 0.2487, 0.8718], ["O", 0.3276, 0.1745, 0.6309], ["O", 0.8339, 0.7904, 0.8078], ["N", 0.8628, 0.4038, 0.8585], ["O", 0.5084, 0.5008, 0.6318], ["La", 0.1962, 0.2848, 0.7368], ["La", 0.4712, 0.1596, 0.9305], ["La", 0.5984, 0.6051, 0.8007], ["O", 0.9531, 0.7932, 0.6843], ["O", 0.0657, 0.768, 0.7485], ["O", 0.1944, 0.3649, 0.9658], ["N", 0.4914, 0.9739, 0.9579], ["Zr", 0.6453, 0.3212, 0.8617], ["La", 0.8193, 0.5957, 0.7246], ["O", 0.0621, 0.5941, 0.815], ["O", 0.3949, 0.0801, 0.759], ["O", 0.6496, 0.4874, 0.6884], ["O", 0.8543, 0.6622, 0.6285], ["La", 0.7113, 0.7077, 0.6607], ["O", 0.9075, 0.1052, 0.8249], ["La", 0.1332, 0.5809, 0.7223], ["La", 0.5973, 0.5795, 0.9309], ["N", 0.1926, 0.0707, 0.8184], ["La", 0.2783, 0.6001, 0.8014], ["N", 0.123, 0.3043, 0.6331], ["O", 0.0439, 0.5215, 0.9654], ["O", 0.0156, 0.5272, 0.6279], ["O", 0.3509, 0.8614, 0.8028], ["La", 0.5124, 0.9288, 0.8506], ["La", 0.3476, 0.5306, 0.8771], ["O", 0.3376, 0.3616, 0.7919], ["O", 0.4886, 0.6885, 0.8351], ["La", 0.8675, 0.4432, 0.9323], ["Zr", 0.4965, 0.9584, 0.7684], ["O", 0.3361, 0.1918, 0.9652], ["N", 0.1582, 0.3974, 0.839], ["O", 0.6561, 0.3855, 0.9042], ["O", 0.7262, 0.0101, 0.8787], ["N", 0.8307, 0.6466, 0.9602], ["N", 0.4351, 0.8659, 0.7295], ["La", 0.8466, 0.8798, 0.8601], ["La", 0.3149, 0.4936, 0.6611], ["O", 0.5711, 0.8111, 0.7772], ["O", 0.9612, 0.9672, 0.6275], ["O", 0.7021, 0.3349, 0.6283], ["O", 0.04, 0.2745, 0.7779], ["Zr", 0.033, 0.6966, 0.6578], ["La", 0.9099, 0.3208, 0.6554], ["O", 0.5042, 0.0249, 0.6288]]}, "definitions": "The barrier for holes is the channel's valence edge less the insulator's, and that for electrons is the insulator's conduction edge less the channel's. By our own rule, the glass's valence edge passes over one filled level for every 20 anions, which in oxides usually puts it 0.2 to 0.7 eV under the highest, and with nitrogen can put it further. Its conduction edge passes over up to as many empty levels that are spread over fewer than ten atoms.", "notes_on_the_results": {"caveats": ["Half or more of this design's stacks partly crystallised, so its mean barriers aren't those of a wholly amorphous insulator."]}, "run_times": ["r²SCAN and HSE06 on the channel's crystal (8 atoms): 8 s on 16 vCPUs (Intel Xeon).", "melt, quench and vibrations of the glass with PET-MAD, 6 runs (98 atoms): 1,315 to 2,232 s each on 4 vCPUs (AMD EPYC).", "r²SCAN relaxation of the glass in the DFT code, 6 runs (98 atoms): 118 to 573 s each on 16 vCPUs (AMD EPYC, Intel Xeon).", "levels of the glass in the DFT code, once with HSE06 and twice with dielectric-dependent PBE0, 6 runs (98 atoms): 279 to 689 s each on 16 vCPUs (AMD EPYC).", "melt and quench of the insulator on the channel with PET-MAD, 10 runs (265 atoms): 795 to 1,283 s each on 16 vCPUs (AMD EPYC, Intel Xeon).", "r²SCAN relaxation of the stack in the DFT code, 10 runs (361 atoms): 235 to 1,020 s each on 16 vCPUs (AMD EPYC, Intel Xeon)."]}